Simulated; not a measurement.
{"formula": "Y(SeO3)2", "space_group": "P2_1/c", "property": "electric field gradients and quadrupole couplings", "method": {"name": "r²SCAN", "program": "dft", "known_error": "In our tests on 74 crystals, none a known magnet or with a U, 83 quadrupole couplings lay typically 10% from the measured ones, but small ones can be far off, and in four salts with nearly degenerate d orbitals Fe's Mössbauer splittings were mostly 1.6 to 3 times too large."}, "notes": ["The gradients are for atoms at rest. Vzz is the tensor's principal value of largest size. A coupling is the size of eQVzz/h, for the isotope's tabulated quadrupole moment Q (Stone, IAEA, INDC(NDS)-0833, 2021). A site's number counts its element's sites in the structure's order.", "The gradients are those of the magnetic state, whose order, uneven filling of the orbitals or slight distortion can give a site a gradient or an asymmetry that the structure's symmetry forbids. Where it makes a site's atoms differ, the largest is given. An NQR line leaves out the hyperfine field of that order, which would split it.", "The remaining notes are on the crystal's structure and ground state.", "r²SCAN can choose the wrong magnetic order, or give one to a crystal that really has none."], "caution": "Some of these results are doubtful; see the notes after them.", "values": {"sites": {"Y": {"Vzz_1e21_V_per_m2": -4.76, "asymmetry": 0.86}, "Se1": {"Vzz_1e21_V_per_m2": -35.1, "asymmetry": 0.11}, "Se2": {"Vzz_1e21_V_per_m2": -19.8, "asymmetry": 0.15}, "O1": {"Vzz_1e21_V_per_m2": 13.8, "asymmetry": 0.12, "Vzz_axis": "towards a neighbouring Se", "isotope": "17O", "quadrupole_coupling_size_MHz": 8.56, "highest_NQR_line_MHz": 2.56}, "O2": {"Vzz_1e21_V_per_m2": 12.6, "asymmetry": 0.34, "Vzz_axis": "towards a neighbouring Se", "isotope": "17O", "quadrupole_coupling_size_MHz": 7.8, "highest_NQR_line_MHz": 2.29}, "O3": {"Vzz_1e21_V_per_m2": 15.6, "asymmetry": 0.27, "Vzz_axis": "towards a neighbouring Se", "isotope": "17O", "quadrupole_coupling_size_MHz": 9.67, "highest_NQR_line_MHz": 2.86}, "O4": {"Vzz_1e21_V_per_m2": 13.6, "asymmetry": 0.14, "Vzz_axis": "towards a neighbouring Se", "isotope": "17O", "quadrupole_coupling_size_MHz": 8.44, "highest_NQR_line_MHz": 2.52}, "O5": {"Vzz_1e21_V_per_m2": 15.7, "asymmetry": 0.21, "Vzz_axis": "towards a neighbouring Se", "isotope": "17O", "quadrupole_coupling_size_MHz": 9.73, "highest_NQR_line_MHz": 2.9}, "O6": {"Vzz_1e21_V_per_m2": 15.3, "asymmetry": 0.38, "Vzz_axis": "towards a neighbouring Se", "isotope": "17O", "quadrupole_coupling_size_MHz": 9.45, "highest_NQR_line_MHz": 2.76}}}, "structure": {"cell": {"a": 6.953, "b": 10.788, "c": 8.789, "beta": 127.39}, "sites": [["Y", "4e", 0.2455, 0.0894, 0.4918], ["Se", "4e", 0.1807, 0.7101, 0.9183], ["Se", "4e", 0.2781, 0.0896, 0.0873], ["O", "4e", 0.0004, 0.0969, 0.5902], ["O", "4e", 0.0266, 0.7579, 0.1821], ["O", "4e", 0.1217, 0.0835, 0.1748], ["O", "4e", 0.3939, 0.6047, 0.9649], ["O", "4e", 0.4262, 0.2243, 0.1581], ["O", "4e", 0.4921, 0.519, 0.6904]], "relaxed_in": "r²SCAN", "starting_structure": "a guess, made by putting other elements into another crystal's structure, and relaxing or resizing it with learned potentials"}, "ground_state": {"method": "r²SCAN", "program": "dft", "energy_above_hull_meV_per_atom": 86, "magnetic_order": "antiferromagnetic"}, "notes_on_the_results": {"notes": ["By Löwdin's projections, O3's p orbital along the axis of Vzz holds 1.38 electrons, and the two across it 1.78 each on average; O5's p orbital along the axis of Vzz holds 1.36 electrons, and the two across it 1.77 each on average; O6's p orbital along the axis of Vzz holds 1.36 electrons, and the two across it 1.77 each on average. These counts move charge from anions to cations, so they compare only between sites with like neighbours, and to about 0.03 electron. In our tests such counts followed large changes of a gradient, but not always those of about 10%.", "Where the asymmetry is near 1, Vzz's sign and axis say little.", "The remaining notes are on the crystal's structure and ground state.", "Where a spin is spread over several atoms, as here, the gap in r²SCAN was typically about half of HSE06's in our tests."]}, "run_times": {"this_property": ["r²SCAN single point with electric field gradients (36 atoms, 90 k-points, spin-polarised): 2.0 min on 16 vCPUs (AMD EPYC).", "r²SCAN single point (36 atoms, 90 k-points, spin-polarised): 2.4 min on 16 vCPUs (AMD EPYC).", "Together these used 70 vCPU-minutes."]}}